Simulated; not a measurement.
{"property": "migration barrier, by several methods", "host": "SiC", "host_structure": "3C", "defect": "interstitial He", "charge": 0, "unpaired_electrons": 0, "definition": "The highest point of the lowest path that was found on which the guest can travel without end in at least one direction, counted from the defect's lowest form (a form is a relaxed local minimum), at a fixed charge and spin. As for diffusion in equilibrium, the path needn't pass through that form, though a guest that starts there has to get out of it first. The guest may take a host atom's site while that atom stays beside it (within 3.3 Å for the lowest form, unless the path has a lower one, and about 4.7 Å on the way, or 0.3 Å more in the larger cell). It leaves out the energy to form the defect, and any trapping at others. That path is r²SCAN's, for travel in all three dimensions. Only this charge was tried. It needn't be the stable one at a given Fermi level.", "in_every_method": "The structures are r²SCAN's, in fixed supercells on the host's r²SCAN lattice, and the other methods' values are at those. A method shares the doubts of those that it builds on. There is no zero-point, thermal or spin–orbit term, and the two functionals have no added dispersion term. The values are for supercells with no spin polarisation, and a state with opposite moments on two parts of the defect can be lower.", "check_against_measurements": "Only the two functionals were set against measurements of anything like this defect. The search can miss a lower form or path, which no later method would mend, and a measured barrier can include trapping or be along a harder direction.", "methods": [{"method": "r²SCAN", "program": "dft", "how": "Plane-wave PAW DFT, on the host's r²SCAN lattice, with the supercell fixed and all atoms free. Forms were relaxed from many starts and joined by climbing-image elastic bands, in r²SCAN at 420 eV, in 128 sites with one mean-value k-point. The search then went on from its low forms and hops in 250 sites with one mean-value k-point. In all it took 45 relaxations and 16 bands in r²SCAN. r²SCAN's barrier is from single points on the deciding structures, at 520 eV with 2×2×2 k-points. Those runs were made earlier, and aren't among the times below.", "known_error": "It missed 10 loosely measured barriers of interstitials, most in nitrides, by 0.43 eV on average (at worst 1.15 too low).", "barrier_eV": 1.57}, {"method": "HSE06", "program": "dft", "how": "r²SCAN's value, plus the change from r²SCAN to HSE06 in self-consistent single points, in 128 sites at 520 eV with one mean-value k-point.", "known_error": "With its own structures it did about as well as r²SCAN on those.", "barrier_eV": 1.57}, {"method": "RPA+ on r²SCAN's orbitals", "program": "dft", "how": "r²SCAN's value, plus the change from r²SCAN to exact exchange with random-phase correlation and a local short-range correction, evaluated once on r²SCAN's orbitals. That is for the whole cell of 128 sites at 500 eV, without the cores' correlation, at the one k-point (½, ½, 0).", "known_error": "It wasn't checked on this sort of defect, and was no nearer than r²SCAN to other guests' measured barriers. Another k-point moved its change by up to 0.24 eV in a test with a small gap, and by 0.03 or less in four others.", "barrier_eV": 1.56, "each_run_with_its_scf": ["20.0 minutes on 32 vCPUs, with 23 GiB", "20.5 minutes on 32 vCPUs, with 23 GiB"]}, {"method": "RPA+ on HSE06's orbitals", "program": "dft", "how": "HSE06's value, plus the change from HSE06 to exact exchange with random-phase correlation and a local short-range correction, evaluated once on HSE06's orbitals. That is for the whole cell of 128 sites at 500 eV, without the cores' correlation, at the one k-point (½, ½, 0).", "known_error": "It wasn't checked on this sort of defect, and was no nearer than r²SCAN to other guests' measured barriers. Other k-points moved its change by up to 0.05 eV in five hops in Si and Ge.", "barrier_eV": 1.57, "each_run_with_its_scf": ["26.6 minutes on 32 vCPUs, with 37 GiB", "27.8 minutes on 32 vCPUs, with 37 GiB"]}, {"method": "CCSD(T) embedded in RPA+", "program": "dft", "how": "The value in RPA+ on HSE06's orbitals, plus the change when coupled cluster with singles, doubles and perturbative triples replaces it for 58 electrons on and around 1 He, 7 C and 7 Si, in the same cell and at the same k-point. It keeps about 8 to 11 virtual natural orbitals for each occupied one, with an MP2 correction for more. The rest of the crystal stays in RPA+.", "known_error": "It wasn't checked on this sort of defect, and was no nearer than r²SCAN to other guests' measured barriers. A larger region or more virtual orbitals moved it by up to 0.03 eV in five simple closed-shell hops.", "barrier_eV": 1.59, "each_run_with_its_scf_and_rpa": ["60.8 minutes on 32 vCPUs, with 42 GiB", "58.8 minutes on 32 vCPUs, with 42 GiB"]}], "warnings_in_those_runs": {"correlation_precision": "With these settings, the correlated method runs partly below double precision."}, "structures": {"about": "r²SCAN's places in the smaller cell, in Å, of the atoms near the change, at the minimum and then at the saddle, where like atoms are paired by nearness. The saddle needn't lie beside the minimum, so the arrows needn't show a single hop, and an atom's periodic image may be nearer to the guest than the place that is shown. A star marks CCSD(T)'s region.", "unit_cell_ang": [[4.356, 0.0, 0.0], [0.0, 4.356, 0.0], [0.0, 0.0, 4.356]], "supercell_ang": [[0.0, 8.713, 8.713], [8.713, 0.0, 8.713], [8.713, 8.713, 0.0]], "atoms": ["He* 0.00 0.00 0.00 → -0.62 -0.62 -0.61", "C* 0.00 -2.20 0.00 → 0.04 -2.25 0.04", "C* -2.19 0.00 0.00 → -2.25 0.04 0.04", "C* 0.00 0.00 -2.19 → 0.04 0.04 -2.25", "Si* -1.12 -1.12 1.12 → -1.12 -1.12 1.15", "Si* 1.12 -1.12 -1.12 → 1.15 -1.12 -1.12", "Si* -1.12 1.12 -1.12 → -1.12 1.15 -1.12", "Si* 1.12 1.12 1.12 → 1.08 1.08 1.08", "C* 2.20 0.00 0.00 → 2.18 -0.01 -0.01", "C* 0.00 2.20 0.00 → -0.01 2.18 -0.01", "C* 0.00 0.00 2.20 → -0.01 -0.01 2.18", "C* -2.18 -2.18 -2.18 → -2.15 -2.15 -2.15", "Si* -3.27 -1.09 -1.09 → -3.28 -1.07 -1.07", "Si* -1.09 -3.27 -1.09 → -1.07 -3.28 -1.07", "Si* -1.09 -1.09 -3.27 → -1.07 -1.07 -3.28"]}, "run_times": ["r²SCAN single point, in the DFT code, 2 runs (129 atoms): 11 s each on 16 vCPUs (AMD EPYC).", "HSE06 single point, in the DFT code, 2 runs (129 atoms): 77 to 95 s each on 16 vCPUs (AMD EPYC).", "RPA+ single point on r²SCAN's orbitals, in the DFT code, 2 runs (129 atoms): 1,202 to 1,230 s each on 32 vCPUs (AMD EPYC).", "RPA+ single point on HSE06's orbitals, in the DFT code, 2 runs (129 atoms): 1,600 to 1,672 s each on 32 vCPUs (AMD EPYC).", "CCSD(T) within RPA+ single point on HSE06's orbitals, in the DFT code, 2 runs (129 atoms): 3,527 to 3,652 s each on 32 vCPUs (AMD EPYC)."]}